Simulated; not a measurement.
{"formula": "Sc2MgHfAs4", "space_group": "P2/m", "property": "optical response and colour of a metal", "method": {"name": "r²SCAN", "program": "dft", "known_error": "In our tests on 21 metals, its reflectance near 633 nm missed the measured one by 4 percentage points in the median, but by 19 to 28 in copper, TiN and AuAl₂, and in an earlier test by 38 in VN."}, "notes": ["The spectrum is that of independent particles, without local fields or spin–orbit coupling. The free electrons' damping isn't calculated, but taken as 0.1 eV. The transitions between bands are smeared by 0.1 eV, and their lifetimes, which would smooth peaks and dips, are left out.", "A reflectance is a flat surface's at normal incidence, and the colour is that of its mirror reflection in daylight. They and ε are means over polarisations. The film is free-standing and has that mean ε, and the sunlight is AM1.5G. The sphere is far smaller than the wavelength, and a value for a range is a mean over photon energy. The dip is the lowest clear local minimum from 390 to 750 nm, and its place is only rough.", "The lowest plasmon is taken as the first energy at which ε₁ rises through zero with an ε₂ under 2, or under 5 if that zero is sharp. The strongest peak of energy loss can lie far higher. Over 8 eV ε₁ often grazes zero, so the plasmon can be many eV wide, and another zero could have counted. Its energy hasn't been tested against measurement."], "structure": {"cell": {"a": 6.689, "b": 3.862, "c": 6.717, "beta": 109.53}, "sites": [["Sc", "1a", 0, 0, 0], ["Sc", "1f", 0, 0.5, 0.5], ["Mg", "1e", 0.5, 0.5, 0], ["Hf", "1g", 0.5, 0, 0.5], ["As", "2m", 0.2515, 0, 0.7473], ["As", "2n", 0.2512, 0.5, 0.2536]], "relaxed_in": "r²SCAN", "starting_structure": "a calculated one from the Alexandria database"}, "values": {"unscreened_plasma_energy_of_free_electrons_eV": 2.18, "least_unscreened_plasma_energy_over_polarisations_eV": 2.12, "polarisation_of_plasmon_and_onset": "none, as they are those of the mean ε", "lowest_plasmon_eV": 17.69, "interband_onset_eV": null, "reflectance_percent": {"450 nm": 40, "550 nm": 46, "633 nm": 45, "650 nm": 44}, "permittivity_at_633_nm": {"ε1": 11, "ε2": 16}, "dip_in_reflectance": {"wavelength_nm": 400, "reflectance_percent": 38}, "interband_ε2": {"0.5 eV": 19, "0.75 eV": 7.7, "1 eV": 2.6, "1.25 eV": 11, "1.5 eV": 15, "2 eV": 16, "3 eV": 11, "5 eV": 9.4}, "colour_CIELAB": {"L*": 73, "a*": -2, "b*": 6, "C*": 6}, "sunlight_absorbed_by_an_opaque_piece_percent": 57, "daylight_through_a_10_nm_film_percent": 28, "width_of_hyperbolic_range_eV": 0.0, "absorption_of_a_small_sphere_in_water_um2_per_um3": {"400 to 700 nm": 12, "700 to 1350 nm": 3.2}, "mean_interband_ε2_from_800_to_2500_nm": 9.8}, "ground_state": {"method": "r²SCAN", "program": "dft", "energy_above_hull_meV_per_atom": 26, "magnetic_order": "none"}, "notes_on_the_results": {"notes": ["The free electrons' plasma energy is 2.18 eV (2.2 along a, 2.2 along b and 2.1 perpendicular to the ab plane). The mean ε₁ first rises through zero at 0.69 eV, but with an ε₂ of 12 that is too damped to count as a plasmon. The lowest zero that is sharp, or has little loss, is the plasmon at 17.69 eV.", "Up to 8 eV, the mean ε₂ of the transitions between bands has local peaks of 17 at 2.1 eV and 14 at 3.8 eV. It is already over 1 at 0.3 eV, the lowest energy that is looked at, so no onset is given. A clear window, in which it stays under 1 just above the plasmon, is looked for only where the plasmon lies under 5 eV.", "At 633 nm, depending on the polarisation, the reflectance runs from 42 to 48%, a contrast of 6 points.", "The absorption of a small sphere of it in water has no strong, clear peak between 0.5 and 5 eV, but rises to 51 μm² per μm³ by 5 eV. The sphere's plasmon needs ε₁ near −3.5 and a small ε₂.", "From 4.51 eV to 5.19 eV, ε₁ is negative for one polarisation and positive for another, and that is the widest of several such stretches. But to count as hyperbolic it has to be larger in size than ε₂ in both, and no such range is 0.05 eV wide. Within that stretch it comes nearest at 4.92 eV, where ε is −1.6 + 8.8i at 28° from a and 0.80 + 9.7i at 48° from c."]}, "run_times": {"this_property": ["r²SCAN single point with independent-particle optics (8 atoms, 384 k-points, 192-point k-mesh for the optics, 124 bands, k·p interpolation between the k-points): 80 s on 4 vCPUs (AMD EPYC)."]}}